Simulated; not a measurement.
{"material": "amorphous Ge₀.₇Al₀.₃O₁.₈₅ on GaN", "family": "amorphous insulators on GaN and silicon carbide", "design": {"channel": "GaN", "host": "Ge", "guest": "Al", "share": 0.3, "nitrogen": 0}, "what": "one periodic stack of amorphous Ge₀.₇Al₀.₃O₁.₈₅ and GaN(0001), with two interfaces", "formula": "Al12Ga120Ge28H18N120O83", "method": "Quenched from the melt with the learned potential PET-MAD, and partly relaxed in r²SCAN with the channel's inner planes held. The barriers use this stack's line-up, HSE06 edges for the channel, and dielectric-dependent PBE0 edges for the vibrating glass. The channel is two mirrored halves, whose backs are capped with hydrogen and face each other across a gap.", "check_against_measurements": {"summary": "Barriers for holes were compared with 18 photoemission values from three groups, mostly of simple oxides on GaN. A change of insulator within one group's values was 0.63 eV off, against 1.03 eV for predicting no change, but among the metal oxides alone it was hardly better than predicting no change. Barriers for electrons failed the same check (1.6 eV off, no better than no change), and oxynitrides, the interface's own dipole and the other properties are unchecked.", "properties": {"barrier for holes": {"bar": "missed, with an error in a change of 0.63 eV, where 0.5 was allowed and predicting no change gives 1.03", "least_change_taken_as_resolved": "0.65 eV"}}, "failed": {"barrier for electrons": "an error in a change of 1.63 eV, against a bar of 0.50 and 1.60 for predicting no change"}}, "known_limit": "Against 12 measured cases on GaN and SiC, ten of this method's conduction edges were within about 0.8 eV, as often high as low. MgO's was about 3 eV too low, and that of an oxide of Al and Ti 1.5 eV too high. So a change in the barrier for electrons between insulators was no better than predicting none.", "caveats": ["By our own rule, a cell is partly crystallised if its cations' strongest Bragg peak is over half a perfect crystal's. Glassy ones have 0.15 to 0.4 of it, and some lie between.", "The hybrid's gaps of these glasses can miss those of real films by about 2 eV either way. Silica's is 9.9 eV against a measured 8.9 (Afanas'ev and Stesmans, 2000), and MgO's barriers on GaN are 2.3 eV for holes and 0.1 for electrons, against a measured 1.2 and 2.8 (Supardan and colleagues, 2019)."], "quench_ps": 13.8, "partly_crystallised": false, "strongest_bragg_peak_of_the_cations": 0.217, "barriers_ev": {"electrons": 0.944, "holes": 2.661}, "r2scan_gap_at_one_k_point_ev": 2.421, "largest_force_left_ev_angstrom": 0.053, "structure_from_learned_potential": {"lattice_angstrom": [[9.567, 5.524, 0.0], [-9.567, 5.524, 0.0], [0.0, 0.0, 47.354]], "sites_fractional": [["Ga", 0.0021, 0.5011, 0.5913], ["Ga", 0.1678, 0.8316, 0.5909], ["Ga", 0.0032, 0.0003, 0.5919], ["Ga", 0.1649, 0.3306, 0.5929], ["Ga", 0.3358, 0.6682, 0.5926], ["Ga", 0.3372, 0.1692, 0.5906], ["Ga", 0.5021, 0.5024, 0.5943], ["Ga", 0.6674, 0.8335, 0.5913], ["Ga", 0.5003, 0.0002, 0.5924], ["Ga", 0.6678, 0.336, 0.5919], ["Ga", 0.829, 0.665, 0.5914], ["Ga", 0.8347, 0.1682, 0.593], ["N", 0.1698, 0.6678, 0.5777], ["N", 0.334, 0.9988, 0.5789], ["N", 0.1667, 0.1651, 0.5779], ["N", 0.3332, 0.4988, 0.5801], ["N", 0.5016, 0.8338, 0.5784], ["N", 0.5021, 0.3382, 0.5785], ["N", 0.6656, 0.667, 0.5783], ["N", 0.8367, 0.0004, 0.5792], ["N", 0.6673, 0.1691, 0.5789], ["N", 0.8361, 0.5033, 0.5784], ["N", 0.9996, 0.8317, 0.579], ["N", 0.9995, 0.3321, 0.5789], ["Ga", 0.1673, 0.6666, 0.5373], ["Ga", 0.3338, 0.9998, 0.5376], ["Ga", 0.1665, 0.1666, 0.5374], ["Ga", 0.3335, 0.4997, 0.5385], ["Ga", 0.4998, 0.8331, 0.5376], ["Ga", 0.5006, 0.3348, 0.5377], ["Ga", 0.666, 0.6663, 0.5375], ["Ga", 0.834, 0.0003, 0.5379], ["Ga", 0.6669, 0.1672, 0.5379], ["Ga", 0.8339, 0.5005, 0.5375], ["Ga", 0.9999, 0.8332, 0.5376], ["Ga", 1.0, 0.3328, 0.5379], ["N", 0.0, 0.5, 0.5241], ["N", 0.1667, 0.8333, 0.5241], ["N", 0.0, 0.0, 0.5241], ["N", 0.1667, 0.3333, 0.5241], ["N", 0.3333, 0.6667, 0.5241], ["N", 0.3333, 0.1667, 0.5241], ["N", 0.5, 0.5, 0.5241], ["N", 0.6667, 0.8333, 0.5241], ["N", 0.5, 0.0, 0.5241], ["N", 0.6667, 0.3333, 0.5241], ["N", 0.8333, 0.6667, 0.5241], ["N", 0.8333, 0.1667, 0.5241], ["Ga", 0.0, 0.5, 0.4828], ["Ga", 0.1667, 0.8333, 0.4828], ["Ga", 0.0, 0.0, 0.4828], ["Ga", 0.1667, 0.3333, 0.4828], ["Ga", 0.3333, 0.6667, 0.4828], ["Ga", 0.3333, 0.1667, 0.4828], ["Ga", 0.5, 0.5, 0.4828], ["Ga", 0.6667, 0.8333, 0.4828], ["Ga", 0.5, 0.0, 0.4828], ["Ga", 0.6667, 0.3333, 0.4828], ["Ga", 0.8333, 0.6667, 0.4828], ["Ga", 0.8333, 0.1667, 0.4828], ["N", 0.1667, 0.6667, 0.4693], ["N", 0.3333, 1.0, 0.4693], ["N", 0.1667, 0.1667, 0.4693], ["N", 0.3333, 0.5, 0.4693], ["N", 0.5, 0.8333, 0.4693], ["N", 0.5, 0.3333, 0.4693], ["N", 0.6667, 0.6667, 0.4693], ["N", 0.8333, 1.0, 0.4693], ["N", 0.6667, 0.1667, 0.4693], ["N", 0.8333, 0.5, 0.4693], ["N", 0.0, 0.8333, 0.4693], ["N", 1.0, 0.3333, 0.4693], ["Ga", 0.1667, 0.6667, 0.428], ["Ga", 0.3333, 1.0, 0.428], ["Ga", 0.1667, 0.1667, 0.428], ["Ga", 0.3333, 0.5, 0.428], ["Ga", 0.5, 0.8333, 0.428], ["Ga", 0.5, 0.3333, 0.428], ["Ga", 0.6667, 0.6667, 0.428], ["Ga", 0.8333, 1.0, 0.428], ["Ga", 0.6667, 0.1667, 0.428], ["Ga", 0.8333, 0.5, 0.428], ["Ga", 0.0, 0.8333, 0.428], ["Ga", 1.0, 0.3333, 0.428], ["N", 0.0, 0.5, 0.4145], ["N", 0.1667, 0.8333, 0.4145], ["N", 0.0, 0.0, 0.4145], ["N", 0.1667, 0.3333, 0.4145], ["N", 0.3333, 0.6667, 0.4145], ["N", 0.3333, 0.1667, 0.4145], ["N", 0.5, 0.5, 0.4145], ["N", 0.6667, 0.8333, 0.4145], ["N", 0.5, 0.0, 0.4145], ["N", 0.6667, 0.3333, 0.4145], ["N", 0.8333, 0.6667, 0.4145], ["N", 0.8333, 0.1667, 0.4145], ["Ga", 0.0, 0.5, 0.3731], ["Ga", 0.1667, 0.8333, 0.3731], ["Ga", 0.0, 0.0, 0.3731], ["Ga", 0.1667, 0.3333, 0.3731], ["Ga", 0.3333, 0.6667, 0.3731], ["Ga", 0.3333, 0.1667, 0.3731], ["Ga", 0.5, 0.5, 0.3731], ["Ga", 0.6667, 0.8333, 0.3731], ["Ga", 0.5, 0.0, 0.3731], ["Ga", 0.6667, 0.3333, 0.3731], ["Ga", 0.8333, 0.6667, 0.3731], ["Ga", 0.8333, 0.1667, 0.3731], ["N", 0.1667, 0.6667, 0.3596], ["N", 0.3333, 1.0, 0.3596], ["N", 0.1667, 0.1667, 0.3596], ["N", 0.3333, 0.5, 0.3596], ["N", 0.5, 0.8333, 0.3596], ["N", 0.5, 0.3333, 0.3596], ["N", 0.6667, 0.6667, 0.3596], ["N", 0.8333, 1.0, 0.3596], ["N", 0.6667, 0.1667, 0.3596], ["N", 0.8333, 0.5, 0.3596], ["N", 0.0, 0.8333, 0.3596], ["N", 1.0, 0.3333, 0.3596], ["H", 0.3333, 1.0, 0.3381], ["H", 0.1667, 0.1667, 0.3381], ["H", 0.3333, 0.5, 0.3381], ["H", 0.5, 0.8333, 0.3381], ["H", 0.6667, 0.6667, 0.3381], ["H", 0.6667, 0.1667, 0.3381], ["H", 0.8333, 0.5, 0.3381], ["H", 0.0, 0.8333, 0.3381], ["H", 1.0, 0.3333, 0.3381], ["Ga", 0.0014, 0.5016, 0.0025], ["Ga", 0.1618, 0.8326, 0.999], ["Ga", 0.0013, 0.0002, 0.0009], ["Ga", 0.165, 0.3304, 0.0024], ["Ga", 0.3377, 0.6676, 0.0017], ["Ga", 0.3371, 0.1657, 0.9987], ["Ga", 0.5013, 0.497, 0.0018], ["Ga", 0.6746, 0.8342, 0.9989], ["Ga", 0.501, 0.9949, 0.9971], ["Ga", 0.6697, 0.3349, 0.002], ["Ga", 0.835, 0.6643, 0.0007], ["Ga", 0.8358, 0.1677, 0.0016], ["N", 0.1719, 0.67, 0.0135], ["N", 0.335, 0.9968, 0.0117], ["N", 0.1717, 0.1672, 0.0134], ["N", 0.3342, 0.4989, 0.0138], ["N", 0.5056, 0.833, 0.013], ["N", 0.4991, 0.3316, 0.0148], ["N", 0.6662, 0.664, 0.0133], ["N", 0.8346, 0.0012, 0.0145], ["N", 0.6636, 0.1622, 0.0128], ["N", 0.8357, 0.5002, 0.0155], ["N", 0.9991, 0.8334, 0.0147], ["N", 0.0021, 0.3338, 0.0153], ["Ga", 0.1675, 0.6679, 0.0548], ["Ga", 0.334, 0.9995, 0.0536], ["Ga", 0.1677, 0.1662, 0.0547], ["Ga", 0.3337, 0.5, 0.0553], ["Ga", 0.5018, 0.8344, 0.0543], ["Ga", 0.4993, 0.3326, 0.0553], ["Ga", 0.6671, 0.6669, 0.0546], ["Ga", 0.8334, 0.9998, 0.055], ["Ga", 0.6655, 0.1652, 0.0544], ["Ga", 0.8334, 0.5004, 0.0557], ["Ga", 0.0001, 0.8334, 0.0551], ["Ga", 0.9999, 0.3332, 0.0558], ["N", 0.0, 0.5, 0.0684], ["N", 0.1667, 0.8333, 0.0684], ["N", 0.0, 0.0, 0.0684], ["N", 0.1667, 0.3333, 0.0684], ["N", 0.3333, 0.6667, 0.0684], ["N", 0.3333, 0.1667, 0.0684], ["N", 0.5, 0.5, 0.0684], ["N", 0.6667, 0.8333, 0.0684], ["N", 0.5, 0.0, 0.0684], ["N", 0.6667, 0.3333, 0.0684], ["N", 0.8333, 0.6667, 0.0684], ["N", 0.8333, 0.1667, 0.0684], ["Ga", 0.0, 0.5, 0.1097], ["Ga", 0.1667, 0.8333, 0.1097], ["Ga", 0.0, 0.0, 0.1097], ["Ga", 0.1667, 0.3333, 0.1097], ["Ga", 0.3333, 0.6667, 0.1097], ["Ga", 0.3333, 0.1667, 0.1097], ["Ga", 0.5, 0.5, 0.1097], ["Ga", 0.6667, 0.8333, 0.1097], ["Ga", 0.5, 0.0, 0.1097], ["Ga", 0.6667, 0.3333, 0.1097], ["Ga", 0.8333, 0.6667, 0.1097], ["Ga", 0.8333, 0.1667, 0.1097], ["N", 0.1667, 0.6667, 0.1232], ["N", 0.3333, 1.0, 0.1232], ["N", 0.1667, 0.1667, 0.1232], ["N", 0.3333, 0.5, 0.1232], ["N", 0.5, 0.8333, 0.1232], ["N", 0.5, 0.3333, 0.1232], ["N", 0.6667, 0.6667, 0.1232], ["N", 0.8333, 1.0, 0.1232], ["N", 0.6667, 0.1667, 0.1232], ["N", 0.8333, 0.5, 0.1232], ["N", 0.0, 0.8333, 0.1232], ["N", 1.0, 0.3333, 0.1232], ["Ga", 0.1667, 0.6667, 0.1645], ["Ga", 0.3333, 1.0, 0.1645], ["Ga", 0.1667, 0.1667, 0.1645], ["Ga", 0.3333, 0.5, 0.1645], ["Ga", 0.5, 0.8333, 0.1645], ["Ga", 0.5, 0.3333, 0.1645], ["Ga", 0.6667, 0.6667, 0.1645], ["Ga", 0.8333, 1.0, 0.1645], ["Ga", 0.6667, 0.1667, 0.1645], ["Ga", 0.8333, 0.5, 0.1645], ["Ga", 0.0, 0.8333, 0.1645], ["Ga", 1.0, 0.3333, 0.1645], ["N", 0.0, 0.5, 0.1781], ["N", 0.1667, 0.8333, 0.1781], ["N", 0.0, 0.0, 0.1781], ["N", 0.1667, 0.3333, 0.1781], ["N", 0.3333, 0.6667, 0.1781], ["N", 0.3333, 0.1667, 0.1781], ["N", 0.5, 0.5, 0.1781], ["N", 0.6667, 0.8333, 0.1781], ["N", 0.5, 0.0, 0.1781], ["N", 0.6667, 0.3333, 0.1781], ["N", 0.8333, 0.6667, 0.1781], ["N", 0.8333, 0.1667, 0.1781], ["Ga", 0.0, 0.5, 0.2194], ["Ga", 0.1667, 0.8333, 0.2194], ["Ga", 0.0, 0.0, 0.2194], ["Ga", 0.1667, 0.3333, 0.2194], ["Ga", 0.3333, 0.6667, 0.2194], ["Ga", 0.3333, 0.1667, 0.2194], ["Ga", 0.5, 0.5, 0.2194], ["Ga", 0.6667, 0.8333, 0.2194], ["Ga", 0.5, 0.0, 0.2194], ["Ga", 0.6667, 0.3333, 0.2194], ["Ga", 0.8333, 0.6667, 0.2194], ["Ga", 0.8333, 0.1667, 0.2194], ["N", 0.1667, 0.6667, 0.2329], ["N", 0.3333, 1.0, 0.2329], ["N", 0.1667, 0.1667, 0.2329], ["N", 0.3333, 0.5, 0.2329], ["N", 0.5, 0.8333, 0.2329], ["N", 0.5, 0.3333, 0.2329], ["N", 0.6667, 0.6667, 0.2329], ["N", 0.8333, 1.0, 0.2329], ["N", 0.6667, 0.1667, 0.2329], ["N", 0.8333, 0.5, 0.2329], ["N", 0.0, 0.8333, 0.2329], ["N", 1.0, 0.3333, 0.2329], ["H", 0.3333, 1.0, 0.2544], ["H", 0.1667, 0.1667, 0.2544], ["H", 0.3333, 0.5, 0.2544], ["H", 0.5, 0.8333, 0.2544], ["H", 0.6667, 0.6667, 0.2544], ["H", 0.6667, 0.1667, 0.2544], ["H", 0.8333, 0.5, 0.2544], ["H", 0.0, 0.8333, 0.2544], ["H", 1.0, 0.3333, 0.2544], ["O", 0.0421, 0.5558, 0.8689], ["O", 0.5986, 0.9917, 0.7801], ["Al", 0.1555, 0.72, 0.8907], ["Al", 0.7158, 0.5606, 0.715], ["O", 0.3953, 0.5581, 0.8586], ["O", 0.6714, 0.5259, 0.6781], ["O", 0.8531, 0.1953, 0.8674], ["O", 0.2462, 0.7301, 0.9222], ["Ge", 0.4834, 0.8281, 0.7928], ["Al", 0.4111, 0.2435, 0.8572], ["O", 0.8856, 0.5658, 0.722], ["O", 0.4393, 0.4452, 0.7424], ["O", 0.3747, 0.6586, 0.9613], ["O", 0.4118, 0.4928, 0.8024], ["O", 0.321, 0.2807, 0.8836], ["Ge", 0.4082, 0.8056, 0.9355], ["O", 0.6678, 0.1762, 0.9188], ["O", 0.6758, 0.7571, 0.6821], ["Ge", 0.8806, 0.5558, 0.8625], ["O", 0.705, 0.8431, 0.9609], ["Ge", 0.3718, 0.5049, 0.7682], ["O", 0.7049, 0.9273, 0.7335], ["Ge", 0.0932, 0.0955, 0.7053], ["O", 0.5438, 0.3976, 0.8429], ["O", 0.8368, 0.6674, 0.9627], ["O", 0.1222, 0.9629, 0.7172], ["Ge", 0.809, 0.3799, 0.7369], ["O", 0.528, 0.8094, 0.8276], ["O", 0.8247, 0.031, 0.9187], ["O", 0.0239, 0.5121, 0.6292], ["O", 0.8378, 0.407, 0.7733], ["O", 0.3007, 0.7378, 0.7932], ["O", 0.4974, 0.16, 0.8711], ["Ge", 0.6926, 0.3851, 0.663], ["O", 0.5865, 0.2286, 0.6787], ["Ge", 0.9832, 0.3507, 0.9487], ["O", 0.1469, 0.2891, 0.6305], ["Ge", 0.2792, 0.1267, 0.798], ["Ge", 0.283, 0.4089, 0.8794], ["O", 0.0163, 0.3669, 0.9142], ["Ge", 0.863, 0.9362, 0.9418], ["O", 0.4617, 0.4624, 0.9606], ["Ge", 0.661, 0.9986, 0.6429], ["O", 0.5152, 0.7133, 0.7685], ["O", 0.2748, 0.1563, 0.833], ["O", 0.9792, 0.0081, 0.8725], ["Al", 0.4761, 0.3094, 0.7491], ["O", 0.3379, 0.1765, 0.6287], ["Al", 0.6665, 0.0238, 0.9252], ["O", 0.8131, 0.1425, 0.6312], ["O", 0.2165, 0.1731, 0.6786], ["O", 0.3772, 0.1404, 0.7395], ["Al", 0.9982, 0.8223, 0.6456], ["O", 0.1947, 0.4559, 0.7636], ["O", 0.8545, 0.1956, 0.9634], ["Al", 0.9583, 0.3677, 0.8804], ["Al", 0.7291, 0.0744, 0.7547], ["Al", 0.5374, 0.4401, 0.8091], ["O", 0.2837, 0.9703, 0.7954], ["Ge", 0.1911, 0.1694, 0.6428], ["O", 0.9643, 0.1225, 0.8212], ["Ge", 0.1683, 0.6555, 0.6435], ["O", 0.2199, 0.8195, 0.7445], ["O", 0.4483, 0.2781, 0.7865], ["O", 0.9654, 0.7446, 0.6784], ["O", 0.6969, 0.5525, 0.7906], ["O", 0.0011, 0.5, 0.9642], ["Al", 0.7481, 0.9212, 0.697], ["Ge", 0.9837, 0.7265, 0.9418], ["Ge", 0.9772, 0.5998, 0.6888], ["O", 0.6658, 0.3668, 0.965], ["O", 0.6625, 0.0077, 0.681], ["Ge", 0.4037, 0.7146, 0.8531], ["O", 0.1488, 0.6433, 0.6807], ["Ge", 0.3251, 0.4888, 0.9469], ["O", 0.9148, 0.1664, 0.7644], ["O", 0.327, 0.6887, 0.631], ["O", 0.68, 0.3984, 0.6276], ["Ge", 0.9711, 0.146, 0.8566], ["O", 0.1364, 0.2418, 0.7264], ["O", 0.1342, 0.7971, 0.6308], ["O", 0.6976, 0.1805, 0.7307], ["O", 0.3024, 0.7715, 0.8657], ["O", 0.9287, 0.8426, 0.9201], ["O", 0.8189, 0.8949, 0.7822], ["O", 0.731, 0.6945, 0.735], ["O", 0.5133, 0.9969, 0.6308], ["Ge", 0.6644, 0.6726, 0.6508], ["O", 0.5387, 0.861, 0.9106], ["Ge", 0.0557, 0.3152, 0.7452], ["O", 0.409, 0.9668, 0.7041], ["Ge", 0.5143, 0.3273, 0.9476], ["O", 0.1353, 0.8265, 0.9612], ["O", 0.0079, 0.025, 0.9633], ["Ge", 0.6248, 0.2628, 0.8945], ["O", 0.3189, 0.5058, 0.9114], ["O", 0.1619, 0.3667, 0.9624], ["O", 0.8607, 0.4323, 0.6756], ["O", 0.1103, 0.3338, 0.8658], ["O", 0.8258, 0.7155, 0.6307], ["Al", 0.9656, 0.0628, 0.7886], ["Ge", 0.1914, 0.8042, 0.7807], ["O", 0.3664, 0.1815, 0.9603], ["Ge", 0.8513, 0.5468, 0.7944], ["O", 0.8601, 0.7028, 0.8648], ["Ge", 0.2852, 0.9762, 0.7249], ["O", 0.0431, 0.9932, 0.6324], ["O", 0.7953, 0.3948, 0.8821], ["O", 0.9667, 0.381, 0.726], ["O", 0.8518, 0.4887, 0.8283], ["O", 0.9886, 0.6439, 0.9118], ["O", 0.1351, 0.1066, 0.779], ["O", 0.9246, 0.0221, 0.6932], ["O", 0.6681, 0.8449, 0.6313], ["O", 0.0142, 0.7029, 0.7892], ["Al", 0.5795, 0.0975, 0.6988], ["O", 0.5221, 0.5512, 0.6321], ["Ge", 0.7, 0.7937, 0.7572], ["Ge", 0.9849, 0.8609, 0.8829], ["O", 0.1428, 0.8698, 0.8808], ["O", 0.5091, 0.9562, 0.958], ["O", 0.6461, 0.3927, 0.7327], ["O", 0.5623, 0.3631, 0.9128]]}, "structure_after_r2scan": {"lattice_angstrom": [[9.567, 5.524, 0.0], [-9.567, 5.524, 0.0], [0.0, 0.0, 47.354]], "sites_fractional": [["Ga", 0.9994, 0.5007, 0.5911], ["Ga", 0.1655, 0.8317, 0.592], ["Ga", 0.0014, 0.9999, 0.5923], ["Ga", 0.1632, 0.3316, 0.5908], ["Ga", 0.3344, 0.6685, 0.5927], ["Ga", 0.3355, 0.1695, 0.5917], ["Ga", 0.5007, 0.5016, 0.5936], ["Ga", 0.6669, 0.8344, 0.5918], ["Ga", 0.4987, 0.9998, 0.5922], ["Ga", 0.6661, 0.334, 0.5911], ["Ga", 0.8279, 0.6654, 0.5917], ["Ga", 0.8347, 0.1696, 0.593], ["N", 0.168, 0.6687, 0.5781], ["N", 0.3315, 0.9991, 0.5796], ["N", 0.1657, 0.1637, 0.5778], ["N", 0.3332, 0.5003, 0.5797], ["N", 0.4999, 0.8333, 0.5785], ["N", 0.5, 0.3365, 0.5785], ["N", 0.6651, 0.6678, 0.5785], ["N", 0.8368, 0.002, 0.5793], ["N", 0.6661, 0.1678, 0.5786], ["N", 0.8334, 0.5031, 0.5785], ["N", 0.9982, 0.8316, 0.5795], ["N", 0.9973, 0.3338, 0.5782], ["Ga", 0.1673, 0.667, 0.5374], ["Ga", 0.3333, 0.9999, 0.5379], ["Ga", 0.1664, 0.166, 0.5373], ["Ga", 0.3339, 0.5004, 0.5382], ["Ga", 0.4998, 0.8332, 0.5377], ["Ga", 0.4999, 0.3342, 0.5376], ["Ga", 0.6661, 0.6667, 0.5375], ["Ga", 0.8342, 0.0007, 0.538], ["Ga", 0.6668, 0.1669, 0.5377], ["Ga", 0.8335, 0.5006, 0.5375], ["Ga", 0.9998, 0.8332, 0.5378], ["Ga", 0.9991, 0.3329, 0.5374], ["N", 0.0, 0.5, 0.5241], ["N", 0.1667, 0.8333, 0.5241], ["N", 0.0, 0.0, 0.5241], ["N", 0.1667, 0.3333, 0.5241], ["N", 0.3333, 0.6667, 0.5241], ["N", 0.3333, 0.1667, 0.5241], ["N", 0.5, 0.5, 0.5241], ["N", 0.6667, 0.8333, 0.5241], ["N", 0.5, 0.0, 0.5241], ["N", 0.6667, 0.3333, 0.5241], ["N", 0.8333, 0.6667, 0.5241], ["N", 0.8333, 0.1667, 0.5241], ["Ga", 0.0, 0.5, 0.4828], ["Ga", 0.1667, 0.8333, 0.4828], ["Ga", 0.0, 0.0, 0.4828], ["Ga", 0.1667, 0.3333, 0.4828], ["Ga", 0.3333, 0.6667, 0.4828], ["Ga", 0.3333, 0.1667, 0.4828], ["Ga", 0.5, 0.5, 0.4828], ["Ga", 0.6667, 0.8333, 0.4828], ["Ga", 0.5, 0.0, 0.4828], ["Ga", 0.6667, 0.3333, 0.4828], ["Ga", 0.8333, 0.6667, 0.4828], ["Ga", 0.8333, 0.1667, 0.4828], ["N", 0.1667, 0.6667, 0.4693], ["N", 0.3333, 1.0, 0.4693], ["N", 0.1667, 0.1667, 0.4693], ["N", 0.3333, 0.5, 0.4693], ["N", 0.5, 0.8333, 0.4693], ["N", 0.5, 0.3333, 0.4693], ["N", 0.6667, 0.6667, 0.4693], ["N", 0.8333, 1.0, 0.4693], ["N", 0.6667, 0.1667, 0.4693], ["N", 0.8333, 0.5, 0.4693], ["N", 0.0, 0.8333, 0.4693], ["N", 1.0, 0.3333, 0.4693], ["Ga", 0.1667, 0.6667, 0.428], ["Ga", 0.3333, 1.0, 0.428], ["Ga", 0.1667, 0.1667, 0.428], ["Ga", 0.3333, 0.5, 0.428], ["Ga", 0.5, 0.8333, 0.428], ["Ga", 0.5, 0.3333, 0.428], ["Ga", 0.6667, 0.6667, 0.428], ["Ga", 0.8333, 1.0, 0.428], ["Ga", 0.6667, 0.1667, 0.428], ["Ga", 0.8333, 0.5, 0.428], ["Ga", 0.0, 0.8333, 0.428], ["Ga", 1.0, 0.3333, 0.428], ["N", 0.0, 0.5, 0.4145], ["N", 0.1667, 0.8333, 0.4145], ["N", 0.0, 0.0, 0.4145], ["N", 0.1667, 0.3333, 0.4145], ["N", 0.3333, 0.6667, 0.4145], ["N", 0.3333, 0.1667, 0.4145], ["N", 0.5, 0.5, 0.4145], ["N", 0.6667, 0.8333, 0.4145], ["N", 0.5, 0.0, 0.4145], ["N", 0.6667, 0.3333, 0.4145], ["N", 0.8333, 0.6667, 0.4145], ["N", 0.8333, 0.1667, 0.4145], ["Ga", 0.0, 0.5, 0.3731], ["Ga", 0.1667, 0.8333, 0.3731], ["Ga", 0.0, 0.0, 0.3731], ["Ga", 0.1667, 0.3333, 0.3731], ["Ga", 0.3333, 0.6667, 0.3731], ["Ga", 0.3333, 0.1667, 0.3731], ["Ga", 0.5, 0.5, 0.3731], ["Ga", 0.6667, 0.8333, 0.3731], ["Ga", 0.5, 0.0, 0.3731], ["Ga", 0.6667, 0.3333, 0.3731], ["Ga", 0.8333, 0.6667, 0.3731], ["Ga", 0.8333, 0.1667, 0.3731], ["N", 0.1667, 0.6667, 0.3596], ["N", 0.3333, 1.0, 0.3596], ["N", 0.1667, 0.1667, 0.3596], ["N", 0.3333, 0.5, 0.3596], ["N", 0.5, 0.8333, 0.3596], ["N", 0.5, 0.3333, 0.3596], ["N", 0.6667, 0.6667, 0.3596], ["N", 0.8333, 1.0, 0.3596], ["N", 0.6667, 0.1667, 0.3596], ["N", 0.8333, 0.5, 0.3596], ["N", 0.0, 0.8333, 0.3596], ["N", 1.0, 0.3333, 0.3596], ["H", 0.3333, 1.0, 0.3381], ["H", 0.1667, 0.1667, 0.3381], ["H", 0.3333, 0.5, 0.3381], ["H", 0.5, 0.8333, 0.3381], ["H", 0.6667, 0.6667, 0.3381], ["H", 0.6667, 0.1667, 0.3381], ["H", 0.8333, 0.5, 0.3381], ["H", 0.0, 0.8333, 0.3381], ["H", 1.0, 0.3333, 0.3381], ["Ga", 0.0009, 0.5021, 0.0025], ["Ga", 0.1627, 0.8329, 0.9985], ["Ga", 0.0001, 0.9996, 0.0011], ["Ga", 0.1647, 0.3322, 0.0024], ["Ga", 0.3388, 0.6704, 0.0002], ["Ga", 0.3338, 0.165, 0.9992], ["Ga", 0.5004, 0.4982, 0.0017], ["Ga", 0.674, 0.8344, 0.9988], ["Ga", 0.4954, 0.9929, 0.9979], ["Ga", 0.6679, 0.3342, 0.0016], ["Ga", 0.8343, 0.6641, 0.0009], ["Ga", 0.8338, 0.1664, 0.0015], ["N", 0.1724, 0.67, 0.0131], ["N", 0.3316, 0.9977, 0.0125], ["N", 0.1691, 0.1679, 0.0134], ["N", 0.3342, 0.501, 0.0133], ["N", 0.5057, 0.8328, 0.0129], ["N", 0.4981, 0.3324, 0.0145], ["N", 0.6659, 0.6642, 0.0132], ["N", 0.8339, 0.0006, 0.0144], ["N", 0.6621, 0.1618, 0.0126], ["N", 0.8341, 0.499, 0.0153], ["N", 0.9991, 0.8327, 0.0145], ["N", 0.0012, 0.3343, 0.0152], ["Ga", 0.168, 0.6681, 0.0546], ["Ga", 0.333, 0.9995, 0.0539], ["Ga", 0.1673, 0.1664, 0.0548], ["Ga", 0.3337, 0.5007, 0.0551], ["Ga", 0.5016, 0.834, 0.0543], ["Ga", 0.4993, 0.3329, 0.0552], ["Ga", 0.667, 0.667, 0.0546], ["Ga", 0.8332, 0.9997, 0.055], ["Ga", 0.6653, 0.1652, 0.0543], ["Ga", 0.8332, 0.5002, 0.0556], ["Ga", 0.0002, 0.8332, 0.0549], ["Ga", 0.9998, 0.3333, 0.0557], ["N", 0.0, 0.5, 0.0684], ["N", 0.1667, 0.8333, 0.0684], ["N", 0.0, 0.0, 0.0684], ["N", 0.1667, 0.3333, 0.0684], ["N", 0.3333, 0.6667, 0.0684], ["N", 0.3333, 0.1667, 0.0684], ["N", 0.5, 0.5, 0.0684], ["N", 0.6667, 0.8333, 0.0684], ["N", 0.5, 0.0, 0.0684], ["N", 0.6667, 0.3333, 0.0684], ["N", 0.8333, 0.6667, 0.0684], ["N", 0.8333, 0.1667, 0.0684], ["Ga", 0.0, 0.5, 0.1097], ["Ga", 0.1667, 0.8333, 0.1097], ["Ga", 0.0, 0.0, 0.1097], ["Ga", 0.1667, 0.3333, 0.1097], ["Ga", 0.3333, 0.6667, 0.1097], ["Ga", 0.3333, 0.1667, 0.1097], ["Ga", 0.5, 0.5, 0.1097], ["Ga", 0.6667, 0.8333, 0.1097], ["Ga", 0.5, 0.0, 0.1097], ["Ga", 0.6667, 0.3333, 0.1097], ["Ga", 0.8333, 0.6667, 0.1097], ["Ga", 0.8333, 0.1667, 0.1097], ["N", 0.1667, 0.6667, 0.1232], ["N", 0.3333, 1.0, 0.1232], ["N", 0.1667, 0.1667, 0.1232], ["N", 0.3333, 0.5, 0.1232], ["N", 0.5, 0.8333, 0.1232], ["N", 0.5, 0.3333, 0.1232], ["N", 0.6667, 0.6667, 0.1232], ["N", 0.8333, 1.0, 0.1232], ["N", 0.6667, 0.1667, 0.1232], ["N", 0.8333, 0.5, 0.1232], ["N", 0.0, 0.8333, 0.1232], ["N", 1.0, 0.3333, 0.1232], ["Ga", 0.1667, 0.6667, 0.1645], ["Ga", 0.3333, 1.0, 0.1645], ["Ga", 0.1667, 0.1667, 0.1645], ["Ga", 0.3333, 0.5, 0.1645], ["Ga", 0.5, 0.8333, 0.1645], ["Ga", 0.5, 0.3333, 0.1645], ["Ga", 0.6667, 0.6667, 0.1645], ["Ga", 0.8333, 1.0, 0.1645], ["Ga", 0.6667, 0.1667, 0.1645], ["Ga", 0.8333, 0.5, 0.1645], ["Ga", 0.0, 0.8333, 0.1645], ["Ga", 1.0, 0.3333, 0.1645], ["N", 0.0, 0.5, 0.1781], ["N", 0.1667, 0.8333, 0.1781], ["N", 0.0, 0.0, 0.1781], ["N", 0.1667, 0.3333, 0.1781], ["N", 0.3333, 0.6667, 0.1781], ["N", 0.3333, 0.1667, 0.1781], ["N", 0.5, 0.5, 0.1781], ["N", 0.6667, 0.8333, 0.1781], ["N", 0.5, 0.0, 0.1781], ["N", 0.6667, 0.3333, 0.1781], ["N", 0.8333, 0.6667, 0.1781], ["N", 0.8333, 0.1667, 0.1781], ["Ga", 0.0, 0.5, 0.2194], ["Ga", 0.1667, 0.8333, 0.2194], ["Ga", 0.0, 0.0, 0.2194], ["Ga", 0.1667, 0.3333, 0.2194], ["Ga", 0.3333, 0.6667, 0.2194], ["Ga", 0.3333, 0.1667, 0.2194], ["Ga", 0.5, 0.5, 0.2194], ["Ga", 0.6667, 0.8333, 0.2194], ["Ga", 0.5, 0.0, 0.2194], ["Ga", 0.6667, 0.3333, 0.2194], ["Ga", 0.8333, 0.6667, 0.2194], ["Ga", 0.8333, 0.1667, 0.2194], ["N", 0.1667, 0.6667, 0.2329], ["N", 0.3333, 1.0, 0.2329], ["N", 0.1667, 0.1667, 0.2329], ["N", 0.3333, 0.5, 0.2329], ["N", 0.5, 0.8333, 0.2329], ["N", 0.5, 0.3333, 0.2329], ["N", 0.6667, 0.6667, 0.2329], ["N", 0.8333, 1.0, 0.2329], ["N", 0.6667, 0.1667, 0.2329], ["N", 0.8333, 0.5, 0.2329], ["N", 0.0, 0.8333, 0.2329], ["N", 1.0, 0.3333, 0.2329], ["H", 0.3333, 1.0, 0.2544], ["H", 0.1667, 0.1667, 0.2544], ["H", 0.3333, 0.5, 0.2544], ["H", 0.5, 0.8333, 0.2544], ["H", 0.6667, 0.6667, 0.2544], ["H", 0.6667, 0.1667, 0.2544], ["H", 0.8333, 0.5, 0.2544], ["H", 0.0, 0.8333, 0.2544], ["H", 1.0, 0.3333, 0.2544], ["O", 0.0235, 0.5256, 0.8691], ["O", 0.565, 0.9561, 0.7763], ["Al", 0.1457, 0.7017, 0.8897], ["Al", 0.6962, 0.5259, 0.7159], ["O", 0.3349, 0.5045, 0.8541], ["O", 0.6575, 0.4939, 0.6784], ["O", 0.8107, 0.1434, 0.874], ["O", 0.2629, 0.7327, 0.9173], ["Ge", 0.4445, 0.7904, 0.7866], ["Al", 0.3846, 0.2116, 0.8576], ["O", 0.8663, 0.5302, 0.7213], ["O", 0.4216, 0.4135, 0.7399], ["O", 0.3773, 0.6621, 0.9593], ["O", 0.3927, 0.4645, 0.7997], ["O", 0.2852, 0.2445, 0.8828], ["Ge", 0.4189, 0.8243, 0.934], ["O", 0.6671, 0.1666, 0.918], ["O", 0.656, 0.7258, 0.6814], ["Ge", 0.8666, 0.5304, 0.8611], ["O", 0.7026, 0.8375, 0.9606], ["Ge", 0.3538, 0.4736, 0.7654], ["O", 0.6911, 0.8992, 0.7314], ["Ge", 0.0816, 0.0799, 0.7004], ["O", 0.5132, 0.363, 0.8418], ["O", 0.833, 0.6557, 0.9628], ["O", 0.1475, 0.9643, 0.6955], ["Ge", 0.7931, 0.3477, 0.7361], ["O", 0.4771, 0.7542, 0.8209], ["O", 0.848, 0.0242, 0.9159], ["O", 0.0124, 0.5128, 0.6293], ["O", 0.8222, 0.3773, 0.7725], ["O", 0.2641, 0.7041, 0.7821], ["O", 0.4757, 0.1372, 0.8735], ["Ge", 0.6802, 0.3515, 0.6624], ["O", 0.5677, 0.1994, 0.6789], ["Ge", 0.9855, 0.3472, 0.9496], ["O", 0.1305, 0.2879, 0.6278], ["Ge", 0.25, 0.0891, 0.798], ["Ge", 0.2455, 0.3721, 0.8801], ["O", 0.0061, 0.3539, 0.9145], ["Ge", 0.8603, 0.9254, 0.9422], ["O", 0.4627, 0.4658, 0.9597], ["Ge", 0.6598, 0.9992, 0.6416], ["O", 0.4861, 0.6785, 0.7633], ["O", 0.2535, 0.113, 0.8333], ["O", 0.9419, 0.9567, 0.8662], ["Al", 0.4514, 0.2738, 0.7477], ["O", 0.3292, 0.1823, 0.63], ["Al", 0.706, 0.0406, 0.9066], ["O", 0.8076, 0.1529, 0.6314], ["O", 0.1865, 0.2142, 0.6778], ["O", 0.3371, 0.1108, 0.7361], ["Al", 0.9942, 0.82, 0.6485], ["O", 0.1748, 0.4175, 0.7617], ["O", 0.8647, 0.1888, 0.9635], ["Al", 0.9307, 0.3389, 0.8822], ["Al", 0.7072, 0.0407, 0.7536], ["Al", 0.5095, 0.4032, 0.8078], ["O", 0.26, 0.9378, 0.7911], ["Ge", 0.1793, 0.176, 0.6422], ["O", 0.9124, 0.0987, 0.8225], ["Ge", 0.1607, 0.6513, 0.6437], ["O", 0.1548, 0.8033, 0.7383], ["O", 0.4157, 0.241, 0.785], ["O", 0.9385, 0.7112, 0.6783], ["O", 0.6693, 0.5114, 0.7895], ["O", 0.9963, 0.4958, 0.964], ["Al", 0.733, 0.8933, 0.6943], ["Ge", 0.9805, 0.7116, 0.9423], ["Ge", 0.9595, 0.5718, 0.6878], ["O", 0.6571, 0.356, 0.9641], ["O", 0.6583, 0.9925, 0.68], ["Ge", 0.3537, 0.6635, 0.8468], ["O", 0.1355, 0.6281, 0.6809], ["Ge", 0.326, 0.493, 0.9458], ["O", 0.8874, 0.1358, 0.7656], ["O", 0.3188, 0.6824, 0.6313], ["O", 0.6702, 0.3817, 0.628], ["Ge", 0.9351, 0.1052, 0.8582], ["O", 0.0993, 0.1757, 0.7309], ["O", 0.1308, 0.797, 0.6325], ["O", 0.6814, 0.1516, 0.73], ["O", 0.2759, 0.7432, 0.8605], ["O", 0.923, 0.8259, 0.9201], ["O", 0.7807, 0.8651, 0.7825], ["O", 0.7185, 0.6642, 0.7355], ["O", 0.5094, 0.9977, 0.6308], ["Ge", 0.6607, 0.6317, 0.6529], ["O", 0.5541, 0.8763, 0.9098], ["Ge", 0.032, 0.2741, 0.7451], ["O", 0.4047, 0.9361, 0.7062], ["Ge", 0.5048, 0.3248, 0.9483], ["O", 0.134, 0.8136, 0.9606], ["O", 0.0068, 0.0103, 0.9631], ["Ge", 0.6051, 0.2465, 0.8959], ["O", 0.3081, 0.4846, 0.9097], ["O", 0.1641, 0.3703, 0.9621], ["O", 0.8471, 0.4003, 0.6756], ["O", 0.0668, 0.2896, 0.8669], ["O", 0.8222, 0.7069, 0.6316], ["Al", 0.9282, 0.0309, 0.7911], ["Ge", 0.1555, 0.7784, 0.7745], ["O", 0.3532, 0.1831, 0.9606], ["Ge", 0.8279, 0.5151, 0.7927], ["O", 0.8358, 0.6683, 0.866], ["Ge", 0.268, 0.9541, 0.7186], ["O", 0.0394, 0.9913, 0.6334], ["O", 0.7744, 0.3681, 0.88], ["O", 0.9491, 0.3435, 0.7253], ["O", 0.842, 0.4673, 0.8267], ["O", 0.9875, 0.6295, 0.9122], ["O", 0.0948, 0.0636, 0.7833], ["O", 0.9104, 0.9805, 0.69], ["O", 0.6713, 0.8534, 0.6307], ["O", 0.9827, 0.676, 0.7856], ["Al", 0.5701, 0.0705, 0.6983], ["O", 0.5182, 0.5384, 0.6319], ["Ge", 0.6767, 0.7634, 0.7554], ["Ge", 0.9638, 0.8282, 0.883], ["O", 0.1223, 0.8423, 0.8773], ["O", 0.4541, 0.9428, 0.9607], ["O", 0.6255, 0.3575, 0.7328], ["O", 0.5457, 0.3506, 0.9127]]}, "definitions": "The barrier for holes is the channel's valence edge less the insulator's, and that for electrons is the insulator's conduction edge less the channel's. By our own rule, the glass's valence edge passes over one filled level for every 20 anions, which in oxides usually puts it 0.2 to 0.7 eV under the highest, and with nitrogen can put it further. Its conduction edge passes over up to as many empty levels that are spread over fewer than ten atoms.", "run_times": ["r²SCAN and HSE06 on the channel's crystal (4 atoms): 11 s on 16 vCPUs (Intel Xeon).", "melt, quench and vibrations of the glass with PET-MAD, 6 runs (114 atoms): 1,152 to 2,386 s each on 4 vCPUs (AMD EPYC, Intel Xeon).", "r²SCAN relaxation of the glass in the DFT code, 6 runs (114 atoms): 178 to 1,010 s each on 16 vCPUs (Intel Xeon).", "levels of the glass in the DFT code, once with HSE06 and twice with dielectric-dependent PBE0, 6 runs (114 atoms): 486 to 1,150 s each on 16 vCPUs (AMD EPYC, Intel Xeon).", "melt and quench of the insulator on the channel with PET-MAD, 10 runs (291 atoms): 1,001 to 6,511 s each on 16 vCPUs (AMD EPYC, Intel Xeon).", "r²SCAN relaxation of the stack in the DFT code, 10 runs (381 atoms): 354 to 952 s each on 16 vCPUs (AMD EPYC, Intel Xeon)."]}